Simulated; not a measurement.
{"formula": "Sr2MgSb2", "space_group": "Cmc2_1", "property": "point defect", "of": {"defect": "interstitial H"}, "method": {"name": "HSE06 supercell at one k-point, with the atoms held where r²SCAN+rVV10 left them after a search in PBEsol, and corrected for its size", "program": "VASP 6.6.1, with our DFT code for the band gap and the permittivities, and pydefect 0.10.1 for the correction", "known_error": "Hydrogen's levels were 0.09 eV from measured ones on average in eight semiconductors."}, "notes": ["Charges from +1 to −1 were calculated, in a supercell of 50 atoms whose images lie 12.2 Å apart. There, at one mean-value k-point, away from Γ, VASP relaxed twelve defect structures with PBEsol, and then, with r²SCAN+rVV10, the best at each charge that the defect held. A relaxation stops, often at its first step in the second functional, once it is predicted to gain under 4 meV more in the first or 8 meV in the second, and that gain is counted. One that runs out of steps may have up to 50 meV left. The size correction (after Kumagai and Oba) uses a static permittivity of 13.9 to 14.4 by axis.", "Only its likeliest places were calculated, so a lower one may have been missed. Only the nearest neighbours are listed, so longer bonds may be left out.", "The remaining notes are on the crystal's structure and ground state.", "Without spin–orbit coupling, a narrow gap in r²SCAN+rVV10 of a compound of Sb, Te, Hg or Tl can be too wide as well as too narrow.", "With spin–orbit coupling a gap in r²SCAN+rVV10 is usually too narrow, so it needn't be nearer the real one than the gap without."], "structure": {"cell": {"a": 4.766, "b": 17.834, "c": 7.938}, "sites": [["Sr", "4a", 0, 0.0293, 0], ["Sr", "4a", 0, 0.2027, 0.3264], ["Mg", "4a", 0, 0.4051, 0.1545], ["Sb", "4a", 0, 0.1713, 0.7423], ["Sb", "4a", 0, 0.4364, 0.7891]], "relaxed_in": "r²SCAN+rVV10", "starting_structure": "a calculated one, made by putting other elements into a structure from the Materials Project or the Crystallography Open Database and relaxing it with the learned potential PET-OMat"}, "values": {"host_band_gap_eV": 1.36, "stable_charges": [1, -1], "transition_levels": [{"charges": "+1/-1", "above_valence_band_eV": 0.64, "below_conduction_band_eV": 0.72}]}, "ground_state": {"method": "r²SCAN+rVV10", "program": "our DFT code", "energy_above_hull_meV_per_atom": 0, "magnetic_order": "none"}, "notes_on_the_results": {"notes": ["VASP then ran HSE06 on five of the defect's structures and on the perfect cell, with the atoms held. Those are the states that were stable in r²SCAN or might become so, and the hybrid hasn't tested any other charge. The valence-band top is the perfect cell's highest level, moved by r²SCAN's step from its k-point to the true top, and the gap of 1.4 eV is HSE06's by our DFT code. These values leave out spin–orbit coupling, which narrows the ground state's gap by 0.16 eV.", "As the Fermi level rises through the gap, the defect's charge goes from +1 to −1. (+1/−1) lies 0.64 eV above the valence-band top and 0.72 eV below the conduction-band bottom. It takes more than one electron at once (negative U), and there the charge 0 lies 0.40 eV higher.", "Counting from the valence-band top, the study from r²SCAN+rVV10's energies, in the same gap, has (+1/−1) at 0.56 eV.", "At a charge of +1, it has 1 Sb at 1.77 Å. At a charge of −1, it has 3 Sr at 2.32 to 2.47 Å, and one Sr atom has moved 0.8 Å towards it.", "In r²SCAN+rVV10 the lowest state at a charge of −1 came from the proton's own structure, and lies 0.17 eV below the best from the other starting structures."]}, "run_times": {"this_property": ["Our DFT code, r²SCAN single point, 2 runs (10 atoms): 13 s (36 k-points) and 25 s (144 k-points) on 4 vCPUs (AMD EPYC).", "Our DFT code, r²SCAN single point with band energies, 3 runs (10 atoms, 36 k-points): from 17 s (bands at 11 k-points) to 43 s (bands at 62 k-points) on 4 vCPUs (AMD EPYC), summing to 80 s.", "Our DFT code, HSE06 single point with band energies (10 atoms, 48 k-points, bands at 2 k-points): 97 s on 16 vCPUs (Intel Xeon).", "Our DFT code, r²SCAN single point with band energies (10 atoms, 72 k-points, bands at 4 k-points): 14 s on 4 vCPUs (Intel Xeon).", "Our DFT code, r²SCAN DFPT Γ-point phonons, permittivity and Born charges with their ground state (10 atoms, 80 k-points, 270-point k-mesh for the density and further k-points of its own for the field's response): 3.3 min on 16 vCPUs (Intel Xeon).", "pydefect, finite-size charge corrections, 20 runs: 2 to 4 s each on 4 vCPUs (Intel Xeon), summing to 61 s.", "Its runs, timed or not, include those on the perfect crystal, and the semilocal search for the defect's structures."]}}